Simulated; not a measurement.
{"formula": "PbUHfS6", "space_group": "P-31c", "property": "orbital make-up of the electronic states", "method": {"name": "r²SCAN+rVV10, with Löwdin's projections of the states", "program": "our DFT code", "known_error": "In our tests on 61 crystals, our DFT code and VASP agreed within 0.05 eV on a centre and 1 point on a share nine times in ten, but another choice of orbitals often changes a share by 10 to 60% of itself, and typically moves a centre by 0.1 eV, or by 0.3 for an early metal's d and 0.7 for a metal's p."}, "notes": ["Our DFT code projects the states on free atoms' orbitals, made orthogonal by Löwdin's method, and our own script averages over energy, so counts and shares are approximate.", "A shell's centre is the mean energy of the middle 80% of its filled states, over all its element's atoms, and its marks are the means around their 10% and 90% points. Its count includes its share of the bonds, so a formally empty shell has one too.", "Energies are from the valence-band top, and states are counted down to −12 eV, or −17 for Pb 6s, Pb 6p, U 6d, Hf 5d and S 3p. A shell may have gaps between its marks, so its centre is a mean and needn't be a level. Weight in a distant band can pull a mark far out, and the centre too.", "In reality the 5f states of U are much changed by spin–orbit coupling and by correlation, which are left out, so their figures are only a rough guide.", "The shares of the highest filled and the lowest empty state are means over any states that are degenerate with them. Those within 0.3 eV can differ, since a flatter band nearby can outweigh that state.", "The rest of the states lies in shells that aren't named, such as most elements' outer s, or in no orbital, as between the atoms. Most metals' empty p shells aren't projected on, so their neighbours' counts and shares take in part of that weight.", "The d shell of U is wide enough to take in part of the neighbours' states, so its weight in the filled states can be too high.", "These states are calculated without spin–orbit coupling, which would split Hf 5d and Pb 6p.", "The remaining notes are on the crystal's structure and ground state.", "The ground state's two gaps alone don't show whether spin–orbit coupling has inverted the bands.", "Without spin–orbit coupling, the gap in r²SCAN+rVV10 of a compound of Pb, Bi or Po can be far wider than the real one, as it is in PbTe and Bi₂Te₃.", "With spin–orbit coupling a gap in r²SCAN+rVV10 is usually too narrow, unless the bands are inverted, so it needn't be nearer the real one than the gap without."], "values": {"filled_shells": {"Pb 6s": {"electrons_per_atom": 1.9, "centre_eV": -7.2, "lower_mark_eV": -9.8, "upper_mark_eV": -1.6}, "Pb 6p": {"electrons_per_atom": 1.4, "centre_eV": null, "lower_mark_eV": null, "upper_mark_eV": -1.9}, "U 6d": {"electrons_per_atom": 2.9, "centre_eV": null, "lower_mark_eV": null, "upper_mark_eV": -1.9}, "U 5f": {"electrons_per_atom": 2.7, "centre_eV": -1.79, "lower_mark_eV": -3.1, "upper_mark_eV": -1.0}, "Hf 5d": {"electrons_per_atom": 2.6, "centre_eV": null, "lower_mark_eV": null, "upper_mark_eV": -2.0}, "S 3p": {"electrons_per_atom": 4.4, "centre_eV": -2.6, "lower_mark_eV": -4.2, "upper_mark_eV": -1.2}}, "shares_within_0.3_eV_of_the_valence_band_top_percent": {"S 3p": 61, "U 5f": 23, "Pb 6s": 11, "Pb 6p": 1, "U 6d": 1, "the rest": 3}, "shares_within_0.3_eV_of_the_conduction_band_bottom_percent": {"U 5f": 90, "S 3p": 3, "Hf 5d": 3, "Pb 6p": 2, "U 6d": 1, "the rest": 1}, "shares_of_the_highest_filled_state_percent": {"S 3p": 56, "U 5f": 30, "Pb 6s": 11, "the rest": 2}, "shares_of_the_lowest_empty_state_percent": {"U 5f": 96, "S 3p": 1, "Hf 5d": 1, "Pb 6p": 1, "the rest": 1}}, "structure": {"cell": {"a": 6.578, "c": 12.221}, "sites": [["Pb", "2b", 0, 0, 0], ["U", "2c", "1/3", "2/3", 0.25], ["Hf", "2d", "2/3", "1/3", 0.25], ["S", "12i", 0.002, 0.3727, 0.6308]], "relaxed_in": "r²SCAN+rVV10", "starting_structure": "a calculated one from the Alexandria database"}, "ground_state": {"method": "r²SCAN+rVV10", "program": "our DFT code", "energy_above_hull_meV_per_atom": 97, "magnetic_order": "none"}, "notes_on_the_results": {"notes": ["Part of Pb 6p lies far down, among the s bands, which pull its lower mark down to −12.3 eV, and can pull its centre too, which comes out at −4.69 eV, so neither is given as a value.", "Part of U 6d lies far down, among the s bands, which pull its lower mark down to −12.7 eV, and can pull its centre too, which comes out at −5.18 eV, so neither is given as a value.", "Part of Hf 5d lies far down, among the s bands, which pull its lower mark down to −11.6 eV, and can pull its centre too, which comes out at −3.95 eV, so neither is given as a value."]}, "run_times": {"this_property": ["Our DFT code, r²SCAN+rVV10 single point with density of states (18 atoms, 75 k-points, 500-point k-mesh for the density of states): 54 s on 16 vCPUs (Intel Xeon)."]}}